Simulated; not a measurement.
{"formula": "PrPm2N3", "space_group": "P-3m1", "property": "relaxed structure and formation energy", "method": {"name": "r²SCAN", "program": "our DFT code", "known_error": "On compounds of trivalent lanthanides with 4f in the core in our tests, it missed measured volumes by 1.5% and five formation enthalpies by 0.1 eV per atom on average. Its competing phases and elements may have used any of our builds. Put on one zero, their energies agreed within 0.13 meV per atom in nine of ten, but about one magnetic run in fifty ended in another state."}, "notes": ["A learned potential took the relaxation's first steps, and DFT finished it. No distortion of lower symmetry was looked for, except any that an order of spins or orbitals brings, so the crystal may be unstable against one.", "The hull is built from a list of measured and predicted phases of these elements, in the same method. Most of those were relaxed by a learned potential and then loosely by DFT, which in a few left the potential's cell as it was.", "The density takes Pm's mass number as 145.", "A label such as N1 counts that element's sites, in the structure's order.", "Our list of phases has no other structure of this formula, so none was compared.", "Pr and Pm are calculated as trivalent, with their 4f electrons held in the core, so those moments and levels are left out. Their PAW files are pslibrary's, regenerated with an added f projector that was set by agreement with VASP.", "Holding 4f in the core leaves false steps in formation energy from one lanthanide to the next. The energy above the hull mostly cancels these steps. A frozen 4f shell overstates the lanthanides' contraction. In our r²SCAN tests against measured cells, insulators' volumes were typically 2% too large with Pr or Nd and 1 to 2% too small with Dy to Tm, against 0.5% too large with Y, La or Lu.", "Promethium has no stable isotope, so this crystal is radioactive."], "caution": "Some of these results are doubtful; see the notes after them.", "structure": {"cell": {"a": 3.634, "c": 8.904}, "sites": [["Pr", "1a", 0, 0, 0], ["Pm", "2d", "1/3", "2/3", 0.3353], ["N", "1b", 0, 0, 0.5], ["N", "2d", "1/3", "2/3", 0.829]], "relaxed_in": "r²SCAN", "before_relaxation": {"source": "a calculated one from the Open Quantum Materials Database", "space_group": "P-3m1", "cell": {"a": 3.622, "c": 8.869}, "sites": [["Pr", "1a", 0, 0, 0], ["Pm", "2d", "1/3", "2/3", 0.3353], ["N", "1b", 0, 0, 0.5], ["N", "2d", "1/3", "2/3", 0.8291]]}}, "values": {"formation_energy_eV_per_atom": -1.611, "energy_above_hull_meV_per_atom": 3, "band_gap_eV": 0.13, "gap_is_direct": false, "least_direct_gap_eV": 0.24, "density_g_per_cm3": 7.71, "volume_Å3_per_atom": 16.98, "magnetic_order_without_4f_moments": "none", "dimensions_of_bonding": 3, "is_polar": false, "nearest_neighbours_Å": {"Pm–N": 2.56, "Pr–N": 2.59}, "neighbours": {"Pr": "6 N at 2.59 Å, 6 Pr at 3.63 Å and 6 Pm at 3.65 Å [PrN₆ octahedron]", "Pm": "6 N at 2.56 Å, 9 Pm (3 at 3.61 and 6 at 3.63 Å) and 3 Pr at 3.65 Å [PmN₆ octahedron]", "N1": "6 Pm at 2.56 Å", "N2": "3 Pm at 2.56 Å and 3 Pr at 2.59 Å"}, "lowest_mixture_of_other_formulas": [{"formula": "PmN", "space_group": "Fm-3m", "share_of_atoms": 0.667, "formation_energy_eV_per_atom": -1.671, "structure_is_from": "the Materials Project"}, {"formula": "PrN", "space_group": "Fm-3m", "share_of_atoms": 0.333, "formation_energy_eV_per_atom": -1.501, "structure_is_from": "the Materials Project"}], "energy_above_that_mixture_meV_per_atom": 3}, "notes_on_the_results": {"notes": ["With a gap as narrow as this crystal's, r²SCAN can put the wrong valley lowest, as it does in Ge.", "Through its 6 N, Pr shares edges with 6 Pr and 6 Pm, and corners with 6 Pm. Through its 6 N, Pm shares edges with 3 Pr and 9 Pm, and corners with 3 Pr and 3 Pm (Pm–N–Pm 180°).", "The formation energy is relative to double hcp Pr, double hcp Pm and N₂ molecules.", "No moments survive from a start with parallel spins.", "The band gap is indirect, from Γ to M. The least direct gap lies at M.", "In r²SCAN, a gap as narrow as this crystal's is often half the real one, or less."]}, "run_times": {"relaxation_and_ground_state": ["The learned potential PET-OMat, first guess at the structure, which DFT may not use (6 atoms): 7 s on 4 vCPUs (Intel Xeon).", "Our DFT code, r²SCAN single point, 5 runs (6 atoms): from 6 s (576 k-points) to 8 s (144 k-points, spin-polarised, light settings) on 4 vCPUs, summing to 35 s.", "Our DFT code, r²SCAN relaxation (6 atoms, 500 k-points, 6 steps): 17 s on 4 vCPUs (Intel Xeon).", "Our DFT code, r²SCAN single point with band energies, 3 runs (6 atoms, 243 k-points): from 10 s (bands at 5 k-points) to 12 s (bands at 140 k-points) on 4 vCPUs (Intel Xeon), summing to 33 s.", "Together these used 6.1 vCPU-minutes."]}}